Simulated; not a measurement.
{"formula": "V4GaAlN2", "space_group": "P-6m2", "property": "surface energy and work function", "of": {"face": "(1 0 -1 1)", "terminations": ["Ga, with V at 0.41 Å and N at 1.02 Å beneath it as cut", "V, with N at 1.03 Å beneath it as cut"]}, "method": {"name": "r²SCAN on a slab", "program": "dft", "known_error": "In our r²SCAN tests on four faces of Fe and Ni, work functions were 0.25 to 1.0 eV too low, and Fe's mean surface energy matched measurement; other magnets' are untested."}, "notes": ["The slab was started in the crystal's magnetic order, and no other was tried at the face.", "The surface stress is rough: in our test on one face of a metal, it went from 0.8 to 1.9 N/m with the mesh and the thickness.", "The moments are sizes, for each element's outermost atoms, however deep those lie. Each is within a sphere whose radius is about 0.4 of its atom's shortest bond, so a change in that bond at the face changes the value by that alone.", "The cut isn't flat, but goes round some atoms.", "The cut breaks 31.4 V–V (2.80 to 2.87 Å), 10.5 V–N (2.00 to 2.01 Å), 7.9 V–Al (2.72 to 2.73 Å), 5.2 Al–Al (2.86 to 2.87 Å), 5.2 Ga–Ga (2.86 to 2.87 Å) and 5.2 V–Ga (2.69 Å) bonds per nm², for the two new faces together.", "The slab's two sides differ, so its energy and stress are their means, and any pair of numbers is in the order of the terminations.", "The slab is bare and stoichiometric. A learned potential (PET-OMat) chose its cut and starting positions, from which r²SCAN relaxed it, with its middle held. A reconstruction may have been missed, and no other thickness was tried.", "The remaining notes are on the crystal's structure and ground state.", "r²SCAN can give a metal moments that are too large, or that the real one lacks, and can choose the wrong order."], "caution": "The crystal's structure or ground state is in some doubt; see the notes after the results.", "structure": {"cell": {"a": 2.862, "c": 13.137}, "sites": [["V", "2g", 0, 0, 0.3348], ["V", "2h", "1/3", "2/3", 0.1614], ["Ga", "1a", 0, 0, 0], ["Al", "1d", "1/3", "2/3", 0.5], ["N", "2i", "2/3", "1/3", 0.2478]], "relaxed_in": "r²SCAN", "starting_structure": "a calculated one, made by putting other elements into a structure from the Materials Project or the Crystallography Open Database and relaxing it with the learned potential PET-OMat", "slab": {"atoms": 80, "thickness_A": 12.2, "surface_cell": {"a": 5.71, "b": 13.45, "gamma": 83.8}}}, "values": {"mean_surface_energy_J_per_m2": 1.92, "work_function_eV": [4.01, 3.59], "mean_tensile_surface_stress_averaged_over_directions_N_per_m": 1.4, "outer_atoms_move_out_from_slab_middle_A": [{"Ga": -0.06}, {"V": -0.23}], "moment_within_spheres_of_topmost_atoms_μB": [{"V": 0.76}, {"V": 1.2}], "their_moment_within_spheres_in_the_crystal_μB": [{"V": 0.74}, {"V": 0.72}]}, "ground_state": {"method": "r²SCAN", "program": "dft", "energy_above_hull_meV_per_atom": 46, "magnetic_order": "antiferromagnetic"}, "notes_on_the_results": {"notes": ["Another cut of this face gives 1.98 J/m², as the mean of its two sides.", "The remaining notes are on the crystal's structure and ground state.", "In its magnetic order, a distortion strains the crystal by up to 0.3%, which is averaged out in the structure that is given."]}, "run_times": {"this_property": ["The learned potential PET-OMat, first guess at the structure, which DFT may not use (16 atoms): 12 s on 4 vCPUs (AMD EPYC).", "The learned potential PET-OMat, screening and relaxations of candidate slabs, 4 runs: from 78 s (at most 96 atoms, 1 face) to 3.9 min (at most 96 atoms, 9 faces) on 16 vCPUs, summing to 8.2 min.", "r²SCAN relaxation in a fixed cell, 4 runs (spin-polarised, cell with vacuum): from 30 s (16 atoms, 104 k-points, 4 steps) to 9.7 min (80 atoms, 21 k-points, 7 steps) on 16 vCPUs, summing to 13 min.", "r²SCAN single point, 4 runs (spin-polarised): from 46 s (16 atoms, 1,330 k-points) to 3.4 min (48 atoms, 95 k-points, cell with vacuum) on 16 vCPUs, summing to 9.2 min.", "r²SCAN single point, 2 runs (16 atoms, spin-polarised): 4.1 min (1,045 k-points) and 12 min (209 k-points, cell with vacuum) on 4 vCPUs.", "r²SCAN single point, 2 runs (spin-polarised, cell with vacuum): 8 s (32 atoms, 114 k-points) and 14 s (80 atoms, 50 k-points) on one H100 GPU.", "r²SCAN relaxation in a fixed cell (80 atoms, 21 k-points, spin-polarised, cell with vacuum, 6 steps): 12 min on 16 vCPUs (Intel Xeon).", "r²SCAN single point (80 atoms, 50 k-points, spin-polarised, cell with vacuum): 18 min on 16 vCPUs (Intel Xeon).", "Together these used 17 vCPU-hours and 22 s of an H100.", "These runs were for 5 cuts of its faces together."]}}